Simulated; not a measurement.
{"formula": "RbPb2P5O15", "space_group": "Pc", "property": "spin–orbit splittings at the band edges", "method": {"name": "r²SCAN with spin–orbit coupling", "program": "dft", "known_error": "In our tests on 11 semiconductors with no atom heavier than tellurium, r²SCAN's split-off energies were typically 5% under the measured ones (in Carrier and Wei, arXiv:cond-mat/0403409), while its gaps are usually too narrow, and its spin splittings have had only one test against measurement (Sakano et al., arXiv:1205.3005)."}, "notes": ["The bands, and so the gap, were made self-consistent with spin–orbit coupling, with no atom moved.", "Coordinates of k are in the reciprocal axes of the conventional cell.", "The remaining notes are on the crystal's structure and ground state.", "The gap in r²SCAN is typically 20 to 30% too narrow, by our tests.", "With spin–orbit coupling a gap in r²SCAN is usually too narrow, so it needn't be nearer the real one than the gap without."], "caution": "The crystal's structure or ground state is in some doubt; see the notes after the results.", "values": {"r²SCAN_gap_without_the_coupling_eV": 4.87, "r²SCAN_gap_with_the_coupling_eV": 4.39, "valence_top_at": "Γ", "conduction_bottom_at": "near k = (0.04, 0, −0.04)", "valence_spin_splitting_meV": 0, "valence_spin_splitting_coefficient_α_eV_Å": "under 0.05", "conduction_spin_splitting_meV": 11, "conduction_spin_splitting_coefficient_α_eV_Å": 0.18}, "structure": {"cell": {"a": 8.582, "b": 7.149, "c": 13.67, "beta": 128.18}, "sites": [["Rb", "2a", 0.0072, 0.1396, 0.0059], ["Pb", "2a", 0.19, 0.3326, 0.3681], ["Pb", "2a", 0.596, 0.3517, 0.2851], ["P", "2a", 0.1044, 0.3957, 0.6029], ["P", "2a", 0.4061, 0.1401, 0.992], ["P", "2a", 0.4298, 0.1516, 0.7887], ["P", "2a", 0.7675, 0.3607, 0.6168], ["P", "2a", 0.8166, 0.0358, 0.1959], ["O", "2a", 0.019, 0.4328, 0.471], ["O", "2a", 0.2079, 0.447, 0.1945], ["O", "2a", 0.2461, 0.2182, 0.6496], ["O", "2a", 0.2977, 0.0329, 0.4786], ["O", "2a", 0.3413, 0.2106, 0.861], ["O", "2a", 0.3895, 0.3014, 0.0551], ["O", "2a", 0.4377, 0.0562, 0.2841], ["O", "2a", 0.5741, 0.3542, 0.4893], ["O", "2a", 0.6041, 0.2705, 0.834], ["O", "2a", 0.6338, 0.0929, 0.0575], ["O", "2a", 0.799, 0.1116, 0.2904], ["O", "2a", 0.7918, 0.1849, 0.6985], ["O", "2a", 0.8268, 0.4724, 0.1976], ["O", "2a", 0.9338, 0.3067, 0.6021], ["O", "2a", 0.9984, 0.0843, 0.2099]], "relaxed_in": "r²SCAN", "starting_structure": "a measured one from the Crystallography Open Database"}, "ground_state": {"method": "r²SCAN", "program": "dft", "energy_above_hull_meV_per_atom": 10, "magnetic_order": "none"}, "notes_on_the_results": {"notes": ["Without the coupling, neither edge is a threefold level that lies clear of the other bands, so no split-off energy is given.", "Spins at the valence edge: the band's two branches lie within 1 meV of each other. Near Γ they have no splitting that is linear in k, or one with a coefficient under 0.05 eV Å. The fit gives about 0.011, which is too small to be resolved here.", "Spins at the conduction edge: the band's two branches lie 11 meV apart. The edge lies 0.031 Å⁻¹ from Γ, where time reversal makes them meet, and 2.9 meV lower than the band there. Near Γ they part by 2αk, with a linear coefficient α of 0.18 eV Å roughly along [1 0 0], 0.09 along [0 1 0], and next to nothing at right angles to both. The spins mix Rashba's pattern with Dresselhaus's. Their component along any one axis makes up at most 83% of their squared length, with each direction of k weighted by its splitting squared. But the spin–orbit field that splits the branches keeps less to one axis than the spins do, since they follow it more fully along some axes than along others. The field's share, which is the largest α² over the sum of α² along α's three principal axes, is 80%, and counts as the overall share. Rashba's pattern makes up 80% of the spins' squared length, with the same weights.", "The remaining notes are on the crystal's structure and ground state.", "The ground state's band edges weren't searched for again with spin–orbit coupling, so its gap with that may be too wide."]}, "run_times": {"this_property": ["r²SCAN+SOC single point with band energies (46 atoms, 18 k-points, with a search for the band edges over many further k-points): 4.7 min on 16 vCPUs (AMD EPYC)."]}}